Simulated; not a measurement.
{"formula": "YSnF7", "space_group": "P2_1", "property": "Pockels effect", "method": {"name": "r²SCAN perturbation theory for χ⁽²⁾, the Raman tensors, the Born charges and the vibrations at Γ, in a clamped cell at 0 K and at low optical frequency", "program": "The DFT code, with our own scripts for combining those by Veithen, Gonze and Ghosez's formula", "known_error": "In our tests on ten bulk crystals with gaps over 1.5 eV in r²SCAN, a main entry was typically 16% from the measured one and 0.6 to 1.3 times it, but three or four times off against films of AlN and GaN, and other entries were rougher."}, "notes": ["r is in Voigt's notation, with x along a, y along b and z normal to both. Symmetry gives the entries that aren't listed, and all change sign in the inverted crystal.", "Each largest value is over all polarisations of the light and directions of the field. The field's sense, which isn't given, is the one that makes r positive, and its parts' signs follow that.", "A field E changes the refractive index n by −n³rE/2.", "The electrons' and the ions' parts are given for the six largest entries only.", "Where a cation has a lone pair, as Pb, Bi and Sn can, r²SCAN can greatly overstate the polar distortion, as it did in PbTiO₃ and Sn₂P₂S₆.", "The values leave out spin–orbit coupling.", "The remaining notes are on the crystal's structure and ground state.", "A real form can lie above another if it is made at high pressure or temperature. DFT can also misrank two forms, as r²SCAN puts rutile above anatase, and hcp Co above bcc.", "The gap of a halide in r²SCAN is typically 25 to 35% too narrow, by our tests."], "caution": "Some of these results are doubtful; see the notes after them.", "values": {"largest_r_pm_per_V": 0.77, "largest_n3r_pm_per_V": 2.45, "largest_n3r_over_the_permittivity_along_the_field_pm_per_V": 0.38, "of_the_largest_r": {"light_polarised": "at θ = 23° from z and φ = 0° from x", "field": "along b", "electrons_part_pm_per_V": 0.09, "ions_part_pm_per_V": 0.68, "clamped_permittivity_along_the_field": 6.5, "vibrations_that_give_most": [{"frequency_cm-1": 35, "part_pm_per_V": 0.49, "kinetic_energy": "98% on F"}, {"frequency_cm-1": 212, "part_pm_per_V": 0.42, "kinetic_energy": "67% on F and 31% on Y"}, {"frequency_cm-1": 180, "part_pm_per_V": -0.4, "kinetic_energy": "49% on F and 46% on Y"}]}, "r_pm_per_V": {"r32": 0.67, "r22": 0.39, "r43": 0.24, "r52": 0.23, "r12": 0.23, "r61": 0.09, "r63": 0.06, "r41": 0.02}, "electrons_parts_pm_per_V": {"r32": 0.07, "r22": -0.1, "r43": 0.07, "r52": 0.04, "r12": 0.02, "r61": 0.02}, "ions_parts_pm_per_V": {"r32": 0.6, "r22": 0.48, "r43": 0.17, "r52": 0.19, "r12": 0.21, "r61": 0.07}, "refractive_indices_for_light_polarised": {"at θ = 85° from z and φ = 180° from x": 1.462, "along b": 1.47, "at θ = 5° from z and φ = 0° from x": 1.473}}, "structure": {"cell": {"a": 5.962, "b": 5.681, "c": 8.134, "beta": 102.74}, "sites": [["Y", "2a", 0.1563, 0, 0.1884], ["Sn", "2a", 0.3123, -0.0084, 0.7258], ["F", "2a", 0.0553, 0.2149, 0.706], ["F", "2a", 0.0384, 0.2972, 0.0192], ["F", "2a", 0.1074, 0.7143, 0.708], ["F", "2a", 0.2666, 0.9982, 0.4797], ["F", "2a", 0.3691, 0.991, 0.973], ["F", "2a", 0.4546, 0.7439, 0.2591], ["F", "2a", 0.4339, 0.2673, 0.2674]], "relaxed_in": "r²SCAN", "starting_structure": "a measured one from the Crystallography Open Database"}, "ground_state": {"method": "r²SCAN", "program": "dft", "energy_above_hull_meV_per_atom": 8, "magnetic_order": "none"}, "notes_on_the_results": {"notes": ["The electrons' response keeps r²SCAN's own gap, which is about 6.1 eV on its k-mesh, though a mesh can miss the band edges. The cell is clamped, as above its acoustic resonances, so the part that a piezoelectric strain adds is left out.", "With the force constants stiffer by an assumed error of 0.06 eV/Å², the largest r would be about 0.57 pm/V. With them as much softer, it could change far more.", "The product n³r is largest for about the same light and field as r.", "The ratio of n³r to the clamped permittivity along the field is largest for about the same light and field as r.", "The remaining notes are on the crystal's structure and ground state.", "The crystal lies 8 meV per atom above another structure of this formula, one from the Materials Project in space group P2_1/c."]}, "run_times": {"this_property": ["r²SCAN DFPT Raman tensors and χ⁽²⁾ with their ground state (18 atoms, 18 k-points, 48-point k-mesh for the density and further k-points of its own for the field's response): 39 s on 16 vCPUs (AMD EPYC).", "r²SCAN DFPT Γ-point phonons, permittivity and Born charges with their ground state (18 atoms, 36 k-points, further k-points of its own for the field's response): 63 s on 16 vCPUs (AMD EPYC).", "Together these used 27 vCPU-minutes."]}}